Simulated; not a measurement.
{"material": "amorphous SiO₂/largely crystalline HfO₂ with an oxide layer of 50% Ga and 50% In", "family": "dipole layers between amorphous silica and largely crystalline hafnia", "design": {"dopant": "Ga", "codopant": "In", "share": 50}, "added_cations_1e14_per_cm2": {"Ga": 3.63, "In": 3.63}, "method": "Learned potentials made this structure. NEP89 quenched the two films, and PET-MAD relaxed them, and then, with every mass set to 25 u, melted the middle of the stack at 5000 K, held it at 3200 K for 4.5 ps, cooled it to 1400 K in 9 ps and then to 100 K, and relaxed it. r²SCAN at 500 eV (PAW, Γ point, dipole correction) then relaxed it for up to 12 steps, towards 0.12 eV/Å. Atoms tagged 0 stayed where the potentials put them, and those tagged 2 moved as one body. The undoped stacks' and crystalline oxides' values were calculated beforehand in the DFT code, with the same PAW files. A threshold shift is the vacuum step of a blank, which is the same stack with a layer of HfO₂, less this stack's.", "check_against_measurements": "This method missed its check: for six elements, differences between mean shifts were 0.32 V off, where 0.25 was allowed and predicting no change gives 0.44. That supports a large change's direction, and not its size. The other quantities are unchecked. No measured shift was compared for Ga. No measured shift was compared for In.", "limits": "There is no silicon channel, gate metal or fixed charge, and the layer was put at the interface by hand. The potentials have no explicit long-range electrostatics. PET-MAD's energies favour large dipoles more than r²SCAN's do, so it probably exaggerates differences between layers. The slab's free faces can set its gap. The melt's height is fixed by an assumed volume for each oxide, which the added thickness mostly repeats.", "note": "This is one small glass. Its step scatters from glass to glass by 0.6 to 1.2 V, depending on the layer, so only the mean of many is a prediction. A state's shares are as the DFT code divides it among the atoms, and another division would give other shares.", "zero_of_the_shifts": "The blank only adds HfO₂ to HfO₂, which should shift nothing, yet its vacuum step lies 0.26 ± 0.05 V from that of the stack with no layer, for an unknown cause. So the zero of these shifts is unsure by about that much, and those from the blank were mostly more negative than the measured ones. This layer's mean shift is negative from the blank and positive from the stack with no layer, so the calculation doesn't show which way it moves a threshold.", "threshold_shift_of_all_cells_V": {"mean": -0.091, "standard_error": 0.069, "cells": 128, "mean_from_the_stack_with_no_layer": 0.173}, "r2SCAN": {"vacuum_step_hafnia_less_silica_eV": -2.516, "slab_gap_eV": 2.836, "highest_filled_state_shares": {"Si": 0.02, "O": 0.96, "Hf": 0.0, "Ga": 0.01, "In": 0.01}, "lowest_empty_state_shares": {"Si": 0.01, "O": 0.52, "Hf": 0.11, "Ga": 0.03, "In": 0.33}, "threshold_shift_V": 0.494, "largest_force_left_eV_per_angstrom": 0.109, "dopants": {"Ga": {"effective_coordination_number": 4.26, "oxygen_bond_angstrom": 1.868, "share_of_its_oxygens_on_Si": 0.44, "share_of_its_oxygens_on_Hf": 0.56}, "In": {"effective_coordination_number": 4.73, "oxygen_bond_angstrom": 2.124, "share_of_its_oxygens_on_Si": 0.21, "share_of_its_oxygens_on_Hf": 0.79}}, "Si_O_Si_bridges": 42, "oxygens_on_one_Si": 12, "O_O_bonds": 0}, "structure_from_the_learned_potentials": {"cell_angstrom": [10.5, 10.5, 29.0], "elements": "Si O Si O Si O Si Si O O O Si O Si O O O Si O O O O Si O Si O O O O Si O O O O O O Si Si Si Si Si O O O O O Si O O O O O O O O O Si O O O Si Si O O O Si O Si O O Si Si O O Hf Hf O O Hf O Hf O O O O Hf Hf O Hf O Hf O O Hf O O O O O Hf O Hf O O O O Hf O O O O Hf O O Hf O O Hf Hf O O Hf O Hf Hf O Hf O O O Hf O O O Hf O O O O O O Hf Hf O O O O Ga O O Ga In Ga O In O In O O Ga O O In O", "tags": "01010000111111011111110110011001001011101000011110000010000101001101001012122112212112211222111221112121111122121111221112221212122122122212122211111111111111111111", "positions_angstrom": [[3.743, 9.258, 7.435], [4.536, 0.619, 10.604], [0.996, 9.025, 6.594], [3.172, 2.891, 10.764], [5.669, 6.847, 7.601], [3.729, 0.395, 7.649], [1.188, 6.043, 6.274], [9.689, 3.949, 6.043], [0.217, 10.356, 12.25], [2.53, 6.368, 12.539], [6.853, 4.372, 12.98], [8.698, 1.318, 9.473], [1.405, 8.008, 10.751], [10.097, 3.369, 10.994], [6.398, 7.084, 9.026], [9.384, 6.962, 13.38], [2.619, 0.777, 12.423], [6.213, 4.408, 11.521], [0.233, 4.576, 10.112], [8.738, 0.165, 10.605], [5.832, 2.864, 11.097], [9.719, 3.827, 12.494], [3.985, 4.706, 6.396], [3.024, 4.333, 13.946], [1.328, 1.99, 15.475], [5.349, 4.508, 5.47], [6.988, 3.467, 7.303], [1.932, 4.812, 18.935], [8.579, 3.246, 14.916], [10.188, 5.199, 8.708], [9.614, 4.097, 7.67], [8.844, 2.745, 10.206], [8.946, 6.193, 8.993], [3.477, 3.138, 6.634], [6.52, 5.341, 15.797], [4.702, 2.614, 8.716], [3.948, 10.443, 11.959], [8.108, 7.727, 12.753], [4.573, 2.243, 10.293], [4.295, 1.884, 7.331], [9.46, 2.727, 13.682], [2.595, 9.152, 6.286], [4.532, 5.652, 7.646], [8.241, 4.316, 5.337], [0.747, 9.041, 8.204], [0.681, 2.186, 11.146], [2.197, 7.925, 12.202], [7.94, 7.443, 11.16], [9.865, 8.582, 15.995], [8.18, 1.117, 6.299], [0.695, 7.567, 5.927], [9.844, 1.242, 8.309], [0.072, 10.287, 6.105], [0.232, 5.026, 5.457], [1.733, 0.009, 10.089], [2.716, 5.594, 5.87], [6.854, 4.629, 6.152], [5.634, 1.477, 6.519], [7.288, 1.22, 8.71], [4.258, 7.498, 14.987], [9.772, 1.103, 6.657], [9.111, 0.073, 12.185], [5.046, 8.304, 7.098], [3.22, 8.6, 8.828], [7.304, 4.981, 10.467], [7.624, 6.453, 9.913], [6.85, 6.189, 6.662], [1.762, 9.001, 9.486], [0.929, 5.877, 7.885], [10.278, 2.436, 5.859], [1.318, 0.759, 11.466], [7.044, 1.832, 7.214], [6.604, 0.372, 15.573], [3.093, 3.14, 21.65], [5.694, 1.463, 18.414], [1.844, 6.631, 23.236], [5.947, 4.886, 23.66], [9.62, 6.488, 17.962], [2.977, 10.313, 19.497], [0.698, 4.882, 23.663], [1.845, 3.134, 23.236], [5.042, 0.174, 13.125], [8.342, 3.133, 21.65], [6.624, 8.08, 16.566], [4.273, 2.977, 17.866], [9.756, 8.382, 22.132], [7.094, 3.134, 23.237], [7.082, 5.059, 19.099], [3.091, 3.276, 19.489], [0.7, 8.382, 23.657], [4.507, 8.386, 22.132], [5.621, 10.135, 21.847], [4.28, 4.85, 20.048], [2.819, 6.232, 14.726], [1.588, 3.373, 16.328], [0.699, 1.384, 23.659], [8.341, 6.637, 21.65], [9.508, 1.277, 19.981], [0.47, 2.282, 14.15], [5.51, 8.537, 18.212], [3.14, 4.887, 23.608], [0.075, 8.335, 18.005], [0.37, 6.63, 21.847], [3.735, 5.145, 16.282], [6.74, 10.247, 18.091], [4.019, 8.488, 19.916], [8.097, 10.137, 19.601], [4.718, 6.686, 18.183], [0.372, 3.134, 21.846], [3.091, 10.133, 21.649], [7.035, 1.47, 19.895], [9.757, 4.882, 22.133], [9.425, 4.862, 20.1], [0.605, 0.89, 16.364], [4.926, 0.9, 14.873], [6.91, 2.919, 17.806], [8.391, 1.387, 23.608], [1.843, 10.132, 23.233], [0.174, 1.248, 18.276], [1.861, 1.696, 19.267], [4.245, 10.259, 17.917], [9.757, 1.384, 22.132], [5.949, 1.384, 23.662], [7.093, 6.635, 23.235], [8.235, 3.245, 19.402], [3.141, 8.384, 23.607], [3.153, 6.522, 19.435], [3.141, 1.386, 23.601], [6.999, 8.206, 19.53], [8.388, 4.885, 23.605], [4.507, 4.885, 22.133], [9.261, 10.157, 17.909], [8.392, 8.385, 23.608], [8.341, 10.136, 21.651], [8.35, 6.515, 19.552], [5.62, 3.134, 21.848], [3.092, 6.634, 21.65], [5.95, 8.387, 23.659], [5.318, 2.83, 15.027], [0.368, 10.133, 21.846], [9.56, 8.396, 19.886], [4.509, 1.384, 22.131], [7.095, 10.134, 23.237], [5.62, 6.636, 21.845], [0.979, 6.267, 15.657], [8.744, 1.42, 13.006], [2.948, 1.622, 15.242], [3.522, 3.5, 15.549], [4.935, 5.358, 11.419], [1.77, 7.392, 18.333], [6.892, 3.915, 14.687], [8.046, 9.608, 16.152], [6.003, 7.015, 15.13], [8.388, 9.353, 12.931], [3.172, 4.529, 11.875], [1.55, 8.205, 13.704], [0.485, 4.907, 17.364], [4.306, 1.41, 20.004], [9.825, 3.134, 18.083], [0.039, 7.544, 14.605], [3.505, 8.878, 11.932], [6.791, 7.48, 13.605], [5.567, 4.78, 17.587], [1.208, 9.895, 18.738]]}, "structure_after_r2SCAN": {"cell_angstrom": [10.5, 10.5, 29.0], "elements": "Si O Si O Si O Si Si O O O Si O Si O O O Si O O O O Si O Si O O O O Si O O O O O O Si Si Si Si Si O O O O O Si O O O O O O O O O Si O O O Si Si O O O Si O Si O O Si Si O O Hf Hf O O Hf O Hf O O O O Hf Hf O Hf O Hf O O Hf O O O O O Hf O Hf O O O O Hf O O O O Hf O O Hf O O Hf Hf O O Hf O Hf Hf O Hf O O O Hf O O O Hf O O O O O O Hf Hf O O O O Ga O O Ga In Ga O In O In O O Ga O O In O", "tags": "01010000111111011111110110011001001011101000011110000010000101001101001012122112212112211222111221112121111122121111221112221212122122122212122211111111111111111111", "positions_angstrom": [[3.743, 9.258, 7.435], [4.592, 0.615, 10.585], [0.996, 9.025, 6.594], [3.24, 2.864, 10.811], [5.669, 6.847, 7.601], [3.729, 0.395, 7.649], [1.188, 6.043, 6.274], [9.689, 3.949, 6.043], [0.233, 10.399, 12.26], [2.587, 6.379, 12.473], [7.045, 4.204, 12.976], [8.699, 1.343, 9.471], [1.408, 8.03, 10.734], [10.134, 3.389, 10.974], [6.398, 7.084, 9.026], [9.399, 7.027, 13.284], [2.657, 0.746, 12.409], [6.305, 4.374, 11.577], [0.273, 4.584, 10.091], [8.731, 0.228, 10.648], [5.908, 2.865, 11.05], [9.764, 3.897, 12.455], [3.985, 4.706, 6.396], [3.023, 4.389, 13.994], [1.401, 2.075, 15.378], [5.349, 4.508, 5.47], [6.988, 3.467, 7.303], [1.94, 5.053, 18.772], [8.704, 3.362, 14.955], [10.188, 5.199, 8.708], [9.614, 4.097, 7.67], [8.867, 2.773, 10.199], [8.946, 6.193, 8.993], [3.477, 3.138, 6.634], [6.57, 5.503, 15.691], [4.702, 2.614, 8.716], [3.999, 10.435, 11.93], [8.131, 7.802, 12.66], [4.63, 2.24, 10.288], [4.295, 1.884, 7.331], [9.516, 2.839, 13.671], [2.595, 9.152, 6.286], [4.532, 5.652, 7.646], [8.241, 4.316, 5.337], [0.747, 9.041, 8.204], [0.722, 2.21, 11.14], [2.258, 7.928, 12.134], [8.009, 7.588, 11.061], [9.936, 8.745, 15.795], [8.18, 1.117, 6.299], [0.695, 7.567, 5.927], [9.844, 1.242, 8.309], [0.072, 10.287, 6.105], [0.232, 5.026, 5.457], [1.742, 0.023, 10.078], [2.716, 5.594, 5.87], [6.854, 4.629, 6.152], [5.634, 1.477, 6.519], [7.288, 1.22, 8.71], [4.288, 7.61, 14.892], [9.772, 1.103, 6.657], [9.134, 0.151, 12.216], [5.046, 8.304, 7.098], [3.22, 8.6, 8.828], [7.334, 5.059, 10.533], [7.642, 6.499, 9.906], [6.85, 6.189, 6.662], [1.766, 9.017, 9.471], [0.929, 5.877, 7.885], [10.278, 2.436, 5.859], [1.349, 0.775, 11.458], [7.044, 1.832, 7.214], [6.654, 0.632, 15.55], [3.131, 3.373, 21.423], [5.751, 1.686, 18.192], [1.882, 6.865, 23.01], [5.986, 5.12, 23.433], [9.664, 6.728, 17.772], [3.021, 10.54, 19.257], [0.736, 5.116, 23.436], [1.883, 3.368, 23.01], [5.076, 0.174, 13.116], [8.381, 3.367, 21.424], [6.687, 8.331, 16.328], [4.25, 3.141, 17.621], [9.794, 8.616, 21.905], [7.133, 3.368, 23.01], [7.114, 5.287, 18.953], [3.09, 3.495, 19.266], [0.738, 8.616, 23.43], [4.545, 8.62, 21.905], [5.66, 10.369, 21.62], [4.326, 5.056, 19.8], [2.853, 6.327, 14.654], [1.613, 3.393, 16.358], [0.738, 1.618, 23.432], [8.38, 6.871, 21.423], [9.556, 1.485, 19.767], [0.559, 2.433, 14.068], [5.558, 8.771, 17.966], [3.179, 5.121, 23.382], [0.128, 8.564, 17.795], [0.408, 6.864, 21.62], [3.715, 5.318, 16.262], [6.734, 10.46, 17.978], [4.07, 8.73, 19.692], [8.145, 10.344, 19.381], [4.78, 6.926, 17.996], [0.41, 3.368, 21.619], [3.129, 10.367, 21.422], [7.085, 1.729, 19.676], [9.795, 5.116, 21.906], [9.476, 5.088, 19.881], [0.654, 0.93, 16.195], [4.944, 1.025, 14.813], [6.912, 3.194, 17.606], [8.43, 1.621, 23.381], [1.881, 10.366, 23.007], [0.216, 1.471, 18.069], [1.889, 1.907, 19.092], [4.255, 10.484, 17.639], [9.795, 1.618, 21.906], [5.987, 1.618, 23.435], [7.131, 6.869, 23.008], [8.258, 3.48, 19.199], [3.18, 8.618, 23.38], [3.194, 6.757, 19.203], [3.179, 1.62, 23.375], [7.046, 8.401, 19.295], [8.427, 5.119, 23.378], [4.545, 5.119, 21.906], [9.269, 10.37, 17.675], [8.43, 8.618, 23.382], [8.379, 10.37, 21.424], [8.386, 6.75, 19.338], [5.659, 3.368, 21.621], [3.13, 6.868, 21.423], [5.988, 8.621, 23.432], [5.348, 2.961, 14.997], [0.406, 10.367, 21.62], [9.602, 8.629, 19.679], [4.547, 1.618, 21.904], [7.133, 10.368, 23.011], [5.659, 6.87, 21.618], [0.981, 6.329, 15.531], [8.799, 1.484, 13.077], [3.004, 1.719, 15.173], [3.571, 3.607, 15.632], [5.017, 5.313, 11.647], [1.845, 7.655, 18.096], [6.978, 3.972, 14.729], [8.149, 9.811, 15.816], [6.036, 7.152, 14.985], [8.396, 9.431, 12.991], [3.217, 4.492, 11.927], [1.624, 8.231, 13.633], [0.471, 5.062, 17.204], [4.353, 1.638, 19.774], [9.818, 3.336, 17.886], [0.075, 7.614, 14.474], [3.569, 8.871, 11.864], [6.771, 7.476, 13.403], [5.58, 5.011, 17.474], [1.218, 10.121, 18.6]]}, "run_times": ["melt and quench of 2 cells with the learned potential PET-MAD, 64 runs (164 atoms): 2,065 to 4,685 s each on 4 vCPUs (AMD EPYC, Intel Xeon).", "r²SCAN relaxation, 128 runs (164 atoms): 97 to 764 s each on 16 vCPUs (AMD EPYC, Intel Xeon).", "HSE06 single point, 4 runs (164 atoms): 404 to 773 s each on 16 vCPUs (AMD EPYC, Intel Xeon)."]}